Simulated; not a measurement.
{"formula": "C10H10BrNO3S", "space_group": "P-1", "property": "refractive index and optical absorption", "method": {"name": "r²SCAN+rVV10 by independent particles, moved to HSE06's gap, without excitons, local fields, phonons or spin–orbit coupling", "program": "dft", "known_error": "In our tests on three crystals of molecules or rare-gas atoms the refractive index was 6 to 9% too high, partly because their relaxed cells are denser than the measured ones."}, "notes": ["Local fields, which are strong in a molecule or a molecular ion, would lower the index most along its bonds, and can halve the birefringence, though they hardly changed a carbonate's.", "The onsets rest on HSE06's gap, which is too narrow in such crystals, and leave out excitons, which lower a real edge and so take back much of that error, or reverse it. In our two tests, that gap lay 0.3 and 0.4 eV above the measured edge of absorption.", "Coordinates of k are in the reciprocal axes of the conventional cell.", "The remaining notes are on the crystal's structure and ground state.", "In a crystal of molecules, the gap in r²SCAN+rVV10 was typically 35 to 45% narrower than by G₀W₀ in our tests."], "structure": {"cell": {"a": 7.549, "b": 7.875, "c": 10.408, "alpha": 85.9, "beta": 76.13, "gamma": 64.1}, "sites": [["C", "2i", 0.139, 0.0838, 0.2106], ["C", "2i", 0.192, 0.3206, 0.6779], ["C", "2i", 0.2017, 0.1583, 0.6252], ["C", "2i", 0.2268, 0.454, 0.597], ["C", "2i", 0.2522, 0.1276, 0.4894], ["C", "2i", 0.2766, 0.4252, 0.4592], ["C", "2i", 0.2947, 0.2575, 0.4039], ["C", "2i", 0.3051, 0.5759, 0.3788], ["C", "2i", 0.3515, 0.0534, 0.2103], ["C", "2i", 0.3583, 0.5498, 0.2292], ["H", "2i", 0.0457, 0.0989, 0.3109], ["H", "2i", 0.0644, 0.21, 0.1578], ["H", "2i", 0.1457, 0.9635, 0.1602], ["H", "2i", 0.1753, 0.0531, 0.6893], ["H", "2i", 0.2186, 0.5816, 0.6365], ["H", "2i", 0.2205, 0.6013, 0.192], ["H", "2i", 0.2619, -0.001, 0.4515], ["H", "2i", 0.4275, 0.9292, 0.2648], ["H", "2i", 0.4427, 0.0311, 0.1094], ["H", "2i", 0.4472, 0.6253, 0.1826], ["O", "2i", 0.2828, 0.7226, 0.4269], ["O", "2i", 0.3105, 0.7557, 0.7812], ["O", "2i", 0.4886, 0.7177, 0.9599], ["N", "2i", 0.3517, 0.2203, 0.267], ["S", "2i", 0.4972, 0.6893, 0.8234], ["Br", "2i", 0.1334, 0.3539, 0.8652]], "relaxed_in": "r²SCAN+rVV10", "starting_structure": "a measured one from the Crystallography Open Database"}, "values": {"refractive_index_at_long_wavelengths": 1.78, "electronic_permittivity": 3.17, "refractive_index_at_589_nm": 1.84, "refractive_index_at_589_nm_by_polarisation": {"at 28° from a": 1.59, "at 16° from b": 1.92, "at 18° from c": 1.98}, "birefringence_at_long_wavelengths": 0.336, "birefringence_at_589_nm": 0.386, "abbe_number": 16, "onset_of_direct_absorption_at_1_per_μm_eV": 3.41, "onset_above_band_gap_eV": 0.07, "onset_of_direct_absorption_at_10_per_μm_eV": 3.51, "direct_absorption_at_589_nm_per_μm": 0, "efficiency_of_an_ideal_solar_cell_0.5_μm_thick_by_direct_absorption_percent": 1.5}, "ground_state": {"method": "r²SCAN+rVV10", "program": "dft", "energy_above_hull_meV_per_atom": 287, "magnetic_order": "none"}, "notes_on_the_results": {"notes": ["Every transition is moved up by 0.80 eV, which makes the least direct gap 3.34 eV, as in HSE06. That is also its band gap.", "The transition across r²SCAN+rVV10's least direct gap, at the zone-boundary point k = (0.5, 0, 0), is forbidden or nearly so: its Kane energy 2|p|²/m is under 0.01 eV. The first transition at that point whose mean Kane energy is 1 eV or more lies 1.65 eV higher.", "Some polarisation reaches 1 per μm at 3.39 eV, and each has done so by 4.82 eV. But they don't all reach it at once until 4.98 eV.", "Up to 10 eV, the mean ε₂, smoothed by 0.1 eV, has peaks of 2.5 at 3.6 eV, 4.1 at 5.1 eV, 2.4 at 6.3 eV and 1.2 at 7.5 eV.", "The remaining notes are on the crystal's structure and ground state.", "Its volume ends 6% smaller than in the measured structure from which it began. The calculation leaves out thermal and zero-point expansion."]}, "run_times": {"this_property": ["HSE06 single point with band energies (52 atoms, 18 k-points, bands at 6 k-points): 24 s on 32 vCPUs (AMD EPYC).", "r²SCAN+rVV10 single point with independent-particle optics (52 atoms, 40 k-points, 215 bands, k·p interpolation between the k-points): 40 s on 16 vCPUs (AMD EPYC).", "r²SCAN+rVV10 single point with independent-particle optics (52 atoms, 40 k-points, 1 k-point for the optics, 74 empty bands): 38 s on 16 vCPUs (AMD EPYC).", "Together these used 34 vCPU-minutes."]}}